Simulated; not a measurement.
{"formula": "Cu3VS4", "space_group": "P-43m", "property": "lattice thermal conductivity", "of": {"temperature_K": 300}, "method": {"name": "the phonons' Boltzmann equation with three-phonon, four-phonon and isotope scattering, and wave-like tunnelling between branches, on forces from r²SCAN", "program": "The DFT code, phono3py 4.13 and FourPhonon 1.3, with our own scripts for the force constants", "known_error": "In our test of r²SCAN near 300 K on 44 crystals that are bonded in three dimensions, it lay typically 13% above single crystals' measured values and 50% above polycrystals', and one in ten was off by a factor of 2."}, "notes": ["The conductivity is a mean over directions, for the perfect lattice as it is at 0 K, whether or not that survives to this temperature.", "The force constants were fitted to the forces in 78 randomly displaced supercells, with Born charges found by perturbation theory with r²SCAN.", "The strongest bonds set the cubic forces' share, which says little of a loosely held atom.", "The carriers' medians are weighted by the heat that each mode carries, and that of the free path needn't be the product of the other two. These medians follow whichever modes still carry the heat, so more scattering can raise them.", "Branches are counted from the lowest at each wavevector.", "The phonons' mesh has 1,331 wavevectors, and a listed mode's share of the heat is that of all its equivalent wavevectors together. The modes nearest Γ also stand for the longer waves that the mesh misses, so their shares, and those of the lowest frequencies, depend on the mesh.", "Tunnelling between branches is in the conductivity, and is left out of the shares of the heat and of the medians.", "The grains' walls are taken to scatter every phonon.", "Wavevectors q are in the reciprocal axes of the conventional cell.", "The remaining notes are on the crystal's structure and ground state.", "r²SCAN puts Cu's and Ag's filled d levels too high, so such a compound's gap is typically 0.6 to 1.1 eV too narrow, and can close."], "structure": {"cell": {"a": 5.375}, "sites": [["Cu", "3c", 0, 0.5, 0.5], ["V", "1b", 0.5, 0.5, 0.5], ["S", "4e", 0.2632, 0.2632, 0.2632]], "relaxed_in": "r²SCAN", "starting_structure": "a measured one from the Crystallography Open Database"}, "values": {"conductivity_W_per_m_K": 8.6, "isotopically_pure_conductivity_W_per_m_K": 8.7, "conductivity_in_100_nm_grains_W_per_m_K": 3.6, "frequency_below_which_heat_is_carried_in_100_nm_grains_cm-1": {"50%": 55, "90%": 82}, "percent_of_heat_by_the_lowest_three_branches_in_100_nm_grains": 91, "lattice_thermal_diffusivity_mm2_per_s": 4.6, "isochoric_heat_capacity_MJ_per_m3_K": 1.88, "heat_carriers": {"median_free_path_nm": 120, "median_speed_km_per_s": 2.3, "median_lifetime_ps": 49, "percent_of_heat_capacity_that_carries_half_the_heat": 0.52}, "frequency_below_which_heat_is_carried_cm-1": {"50%": 35, "90%": 76}, "percent_of_heat_by_frequency_cm-1": {"0 to 20": 26, "20 to 30": 15, "30 to 40": 13, "40 to 50": 14, "50 to 60": 11, "60 to 70": 8, "70 to 80": 8, "over 80": 5}, "percent_of_heat_by_branch": {"1": 34, "2": 36, "3": 26, "4": 2, "5": 1, "6": 1, "7 to 24": 1}, "modes_that_carry_the_most_heat": [{"branch": 1, "at": "q = (1/11, 0, 0)", "equivalent_wavevectors": 6, "frequency_cm-1": 13, "speed_km_per_s": 2.3, "lifetime_ps": 800, "percent_of_heat": 10.7}, {"branch": 2, "at": "q = (1/11, 0, 0)", "equivalent_wavevectors": 6, "frequency_cm-1": 13, "speed_km_per_s": 2.3, "lifetime_ps": 800, "percent_of_heat": 10.7}, {"branch": 3, "at": "q = (1/11, 0, 0)", "equivalent_wavevectors": 6, "frequency_cm-1": 28, "speed_km_per_s": 4.8, "lifetime_ps": 92, "percent_of_heat": 5.6}, {"branch": 3, "at": "q = (1/11, 1/11, 0)", "equivalent_wavevectors": 12, "frequency_cm-1": 35, "speed_km_per_s": 4.2, "lifetime_ps": 60, "percent_of_heat": 4.8}, {"branch": 1, "at": "q = (1/11, 1/11, 0)", "equivalent_wavevectors": 12, "frequency_cm-1": 19, "speed_km_per_s": 2.3, "lifetime_ps": 180, "percent_of_heat": 4.4}, {"branch": 2, "at": "q = (1/11, 1/11, 0)", "equivalent_wavevectors": 12, "frequency_cm-1": 25, "speed_km_per_s": 3.0, "lifetime_ps": 91, "percent_of_heat": 3.7}, {"branch": 2, "at": "q = (2/11, 1/11, 0)", "equivalent_wavevectors": 24, "frequency_cm-1": 34, "speed_km_per_s": 3.0, "lifetime_ps": 50, "percent_of_heat": 3.1}, {"branch": 1, "at": "q = (3/11, 2/11, 1/11)", "equivalent_wavevectors": 48, "frequency_cm-1": 49, "speed_km_per_s": 2.0, "lifetime_ps": 39, "percent_of_heat": 2.0}], "heat_capacity_weighted_anharmonic_linewidth_percent_of_frequency": 1.7, "cubic_forces_at_classical_thermal_displacements_percent_of_harmonic": 18, "four_phonon_percent_of_heat_carrying_phonons_scattering": 12, "tunnelling_percent_of_conductivity": 1}, "ground_state": {"method": "r²SCAN", "program": "dft", "energy_above_hull_meV_per_atom": 0, "magnetic_order": "none"}, "notes_on_the_results": {"notes": ["The conductivity would be 14% higher without four-phonon scattering, and 1% lower in the relaxation-time approximation.", "Our own correction for the longest sound waves, which phono3py's mesh samples poorly, gives 17% of the conductivity.", "By the fitted force constants, the lowest optical mode at Γ is 93 cm⁻¹, with 85% of its kinetic energy on Cu and 15% on S; and the lowest mode of the waves that double the cell, at M, is 49 cm⁻¹, with 74% of its kinetic energy on Cu and 26% on S.", "A separate calculation of its harmonic spectrum, by frozen waves, found no imaginary mode at its own wavevectors."]}, "run_times": {"this_property": ["Drawing of randomly displaced supercells: 1 s on 4 vCPUs (Intel Xeon).", "r²SCAN single point, 48 runs: from 10 s (24 atoms, 3×3×3 k-mesh) to 20 s (40 atoms, 18 k-points) on 16 vCPUs (AMD EPYC), summing to 10 min.", "r²SCAN single point, 34 runs: from 20 s (24 atoms, 18 k-points) to 46 s (32 atoms, 12 k-points) on 4 vCPUs (AMD EPYC), summing to 16 min.", "r²SCAN DFPT permittivity and Born charges with their ground state (8 atoms, 5×5×5 k-mesh, further k-points of its own for the field's response): 15 s on 4 vCPUs (AMD EPYC).", "phono3py and FourPhonon, phonon Boltzmann transport with three-phonon scattering and randomly sampled four-phonon processes, after a fit of force constants to given forces (8 atoms, 1,331 three-phonon q-points): 79 s on 16 vCPUs (AMD EPYC).", "Together these used 4.1 vCPU-hours."]}}